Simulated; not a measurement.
{"what": "Decomposition of SiBr3CH3 in the gas", "formula": "SiCH3Br3", "about": "The first step by which one uncharged molecule falls into two, in the gas, which competes with atomic layer deposition. Routes of several steps, chains of radicals, reactions between molecules and those on surfaces weren't searched, and any of them can be far faster. The molecule is a precursor, a co-reactant or a possible by-product of a cycle that deposits a conductor, and may never have been made. Formulas show which atoms are joined, and no multiple bonds.", "method": {"program": "The DFT code, in Gaussian basis sets, with all electrons and scalar relativity (X2C), but for the values that are marked as in plane waves.", "search": "The learned potential OrbMol-v2 searched each species' shapes, conformers and spins. It also ranked the breaking of every bond outside a ring, and the usual eliminations, in which an atom or group moves through a ring of up to six to another that then leaves. It sought the saddles of up to six with low products. DFT followed the loss of each ligand from a metal, and what the potential found likeliest of the rest. Retro-ene steps, those that break two bonds of a ring, and most within one alkyl group weren't searched.", "structures": "The lowest few forms of each low spin, and the saddles, were relaxed in PBE0-D3(BJ), which also gave the harmonic vibrations. That used x2c-TZVPPall on C and H, and the energies' basis on other atoms.", "energies": "Single points on those structures, each with a search for lower electronic states, in x2c-TZVPPall (quadruple zeta from K on) with added diffuse functions, and with no counterpoise correction. Open shells are unrestricted, and so is a singlet where that lowers it. Each species has the spin that is lowest in ωB97M-V, which is the main method, and a saddle has the molecule's. ωB97M(2) is a double hybrid, which can fail badly for a partly filled d shell.", "CCSD(T)": "On restricted Hartree–Fock orbitals, in x2c-TZVPPall, plus MP2's change on going to x2c-QZVPPall with added diffuse functions. Hf to Hg instead have cc-pwCVTZ-PP and cc-pwCVQZ-PP, with core potentials. The valence is correlated, with any shells just under it. It isn't extrapolated to a complete basis.", "plane_waves": "Four functionals that are used on metals' surfaces are shown for comparison, and enter no rate. They are PAW single points on the same structures and spins, with 10 Å or more between periodic images, and cutoffs centred on 510 or 570 eV. RPBE has no dispersion, and optB88-vdW is close kin to rev-vdW-DF2, so their agreement shows little.", "thermal_terms": "An ideal gas of rigid rotors with unscaled harmonic vibrations, in one conformer. The entropy of modes under about 100 cm⁻¹ is damped by Grimme's formula. All the methods share these terms, and the spin–orbit shift.", "charges_and_bond_orders": "Intrinsic charges come from the DFT code's own form of intrinsic atomic orbitals, and bond orders are Wiberg–Mayer indices in similar orbitals.", "rates": "A channel with a saddle has transition-state theory's rate, with no tunnelling. One without is a rough ceiling, as no path was calculated: the equilibrium constant, times the rate at which its products would rejoin at every collision of hard spheres 5 Å across. That ceiling and kT/h cap every channel. A barrier to rejoining, a change of spin or the need to line up can make the real rate lower by powers of ten. Each is then slowed to 100 Pa of N2 by Lindemann and Hinshelwood's formula, with strong collisions and harmonic states. They're forward rates alone, and an error of 10 kJ/mol changes one 8-fold at 300 °C. The shared entropies' error can be tenfold too, and isn't in the spread."}, "check_against_measurements": "On 36 measured main-group bond enthalpies (nearly all to H, halogens or alkyls, and none of them to Ga or In), ωB97M-V is off by a mean of 10 kJ/mol (3.1%), and passes the marks that were set beforehand. A check on 9 measured activation energies (of β-hydride elimination from alkyls of B, Al and Ga, and of the decay of SiH4, Si2H6 and GeH4) missed its marks, as only 5 gave a saddle in PBE0. With ωB97M-V added for such saddles, 9 of the same cases give one, and ωB97M-V is off by a mean of 10 kJ/mol (6.3%), and most on Si2H6, whose saddle lies under its products. Its changes between like molecules are 83% off, and too few are clear for a verdict. Against 5 measured rates of silanes' and aluminium alkyls' eliminations at high pressure, the rates were off by a mean factor of 18.1 in ωB97M-V, 19.8 in PBE0-D3(BJ) and 86.0 in r²SCAN-D4. As free-energy barriers, in ωB97M-V, 8 differences between them of over 0.2 eV (0.68 on average) were 29% off, and 100% had the right sign. So ωB97M-V missed our pass mark (tenfold, with differences under 50% off and 85% right in sign). No transition metal's rate was checked, nor the slowing at low pressure.", "searched": {"starts_of_the_molecule": 16, "channels_ranked_by_the_learned_potential": 6, "saddles_sought": 2, "saddles_that_it_found": 2}, "channels": [{"reaction": "SiBr3CH3 → SiBr3 + CH3", "how": "a covalent bond breaks", "products_less_the_molecule": {"enthalpy_at_298_K_kJ_per_mol": {"ωB97M-V": 383.4, "PBE0-D3(BJ)": 362.6, "r²SCAN-D4": 343.8, "ωB97M(2)": 385.0, "CCSD(T)": 378.0}, "agreement": "They agree on its sign, and span 41 kJ/mol, or 11% of ωB97M-V's.", "the_same_in_plane_waves": {"rev-vdW-DF2": 351.0, "r²SCAN+rVV10": 346.0, "optB88-vdW": 346.3, "RPBE": 319.8}, "PBE0-D3(BJ)_entropy_at_298_K_and_1_bar_J_per_mol_K": 165}, "ceiling_on_the_forward_rate_at_300_°C": {"log10_per_s_in_100_Pa_of_N2": {"ωB97M-V": -16.3, "PBE0-D3(BJ)": -14.4, "r²SCAN-D4": -12.7, "ωB97M(2)": -16.4, "CCSD(T)": -15.8}, "in_ωB97M-V": {"at_high_pressure": {"log10_per_s": -16.3, "Arrhenius_energy_kJ_per_mol": 381, "log10_of_the_prefactor_per_s": 18.5}, "log10_of_the_share_of_10_Pa_of_this_reactant_that_this_step_alone_would_split_at_equilibrium": -11.1}}}, {"reaction": "SiBr3CH3 → SiBr2CH2 + HBr", "how": "H moves from C to Br through a ring of 4 atoms, and the bond between that Br and Si breaks", "products_less_the_molecule": {"enthalpy_at_298_K_kJ_per_mol": {"ωB97M-V": 331.1, "PBE0-D3(BJ)": 335.0, "r²SCAN-D4": 327.9, "ωB97M(2)": 332.8, "CCSD(T)": 325.4}, "agreement": "They agree on its sign, and span 10 kJ/mol, or 3% of ωB97M-V's.", "the_same_in_plane_waves": {"rev-vdW-DF2": 308.7, "r²SCAN+rVV10": 332.0, "optB88-vdW": 310.8, "RPBE": 288.6}, "PBE0-D3(BJ)_entropy_at_298_K_and_1_bar_J_per_mol_K": 153}, "saddle": {"notes": "It's the lowest of 16 tries with the learned potential, refined in PBE0-D3(BJ). It was followed downhill to both sides in PBE0-D3(BJ).", "over_the_molecule": {"enthalpy_at_298_K_kJ_per_mol": {"ωB97M-V": 333.1, "PBE0-D3(BJ)": 313.7, "r²SCAN-D4": 301.9, "ωB97M(2)": 334.6, "CCSD(T)": 330.2}, "agreement": "They agree on its sign, and span 33 kJ/mol, or 10% of ωB97M-V's.", "the_same_in_plane_waves": {"rev-vdW-DF2": 282.2, "r²SCAN+rVV10": 303.1, "optB88-vdW": 285.3, "RPBE": 278.8}, "PBE0-D3(BJ)_entropy_at_298_K_and_1_bar_J_per_mol_K": 22}, "in_PBE0-D3(BJ)": {"imaginary_wavenumber_cm⁻¹": 717, "breaking": [{"bond": "C–H", "length_Å": 1.421, "PBE0_order": 0.4}, {"bond": "Si–Br", "length_Å": 3.565, "PBE0_order": 0.14}], "forming": [{"bond": "Br–H", "length_Å": 1.687, "PBE0_order": 0.51}], "atoms_Å": "C 0.000 0.000 0.000; H 0.460 -0.517 -0.836; H -0.555 0.899 -0.247; H 1.097 0.464 0.774; Si -0.598 -0.971 1.302; Br 0.187 -2.930 1.734; Br -1.804 -0.153 2.889; Br 2.364 0.957 1.773"}}, "forward_rate_at_300_°C": {"log10_per_s_in_100_Pa_of_N2": {"ωB97M-V": -16.3, "PBE0-D3(BJ)": -14.5, "r²SCAN-D4": -13.4, "ωB97M(2)": -16.4, "CCSD(T)": -16.0}, "in_ωB97M-V": {"at_high_pressure": {"log10_per_s": -16.3, "Arrhenius_energy_kJ_per_mol": 335, "log10_of_the_prefactor_per_s": 14.3}, "log10_of_the_share_of_10_Pa_of_this_reactant_that_this_step_alone_would_split_at_equilibrium": -9.0}}}, {"reaction": "SiBr3CH3 → SiBr2CH3 + Br", "how": "a covalent bond breaks", "products_less_the_molecule": {"enthalpy_at_298_K_kJ_per_mol": {"ωB97M-V": 382.4, "PBE0-D3(BJ)": 374.8, "r²SCAN-D4": 372.6, "ωB97M(2)": 388.9, "CCSD(T)": 385.1}, "agreement": "They agree on its sign, and span 16 kJ/mol, or 4% of ωB97M-V's.", "the_same_in_plane_waves": {"rev-vdW-DF2": 367.2, "r²SCAN+rVV10": 375.8, "optB88-vdW": 363.7, "RPBE": 337.4}, "spin–orbit_shift_within_those_kJ_per_mol (only degenerate radicals' and atoms' first-order lowering)": -15.4, "PBE0-D3(BJ)_entropy_at_298_K_and_1_bar_J_per_mol_K": 150}, "ceiling_on_the_forward_rate_at_300_°C": {"log10_per_s_in_100_Pa_of_N2": {"ωB97M-V": -17.3, "PBE0-D3(BJ)": -16.6, "r²SCAN-D4": -16.4, "ωB97M(2)": -17.9, "CCSD(T)": -17.5}, "in_ωB97M-V": {"at_high_pressure": {"log10_per_s": -17.3, "Arrhenius_energy_kJ_per_mol": 381, "log10_of_the_prefactor_per_s": 17.5}, "log10_of_the_share_of_10_Pa_of_this_reactant_that_this_step_alone_would_split_at_equilibrium": -11.5}}}], "these_channels_together": {"conditions": "10 Pa of the vapour in 100 Pa of N2. In ωB97M-V at 300 °C the fastest is SiBr3CH3 → SiBr2CH2 + HBr, which has the rate of its saddle. It's for single molecules, with no oligomer counted.", "fastest_of_them_at_300_°C": {"ωB97M-V": "SiBr3CH3 → SiBr2CH2 + HBr", "PBE0-D3(BJ)": "SiBr3CH3 → SiBr3 + CH3", "r²SCAN-D4": "SiBr3CH3 → SiBr3 + CH3", "ωB97M(2)": "SiBr3CH3 → SiBr2CH2 + HBr", "CCSD(T)": "SiBr3CH3 → SiBr3 + CH3"}, "log10_of_the_forward_rate_per_s": {"100 °C": {"ωB97M-V": -32.6, "PBE0-D3(BJ)": -29.9, "r²SCAN-D4": -28.2, "ωB97M(2)": -32.8, "CCSD(T)": -32.2}, "200 °C": {"ωB97M-V": -22.7, "PBE0-D3(BJ)": -20.5, "r²SCAN-D4": -19.0, "ωB97M(2)": -22.8, "CCSD(T)": -22.3}, "300 °C": {"ωB97M-V": -16.0, "PBE0-D3(BJ)": -14.1, "r²SCAN-D4": -12.6, "ωB97M(2)": -16.1, "CCSD(T)": -15.6}, "400 °C": {"ωB97M-V": -11.0, "PBE0-D3(BJ)": -9.5, "r²SCAN-D4": -8.2, "ωB97M(2)": -11.2, "CCSD(T)": -10.7}}, "spread_across_methods_in_powers_of_ten": {"100 °C": 4.6, "200 °C": 3.9, "300 °C": 3.5, "400 °C": 3.0}, "°C_at_which_the_forward_rate_reaches_0.01_per_s": {"ωB97M-V": 725, "PBE0-D3(BJ)": 675, "r²SCAN-D4": 630, "ωB97M(2)": 730, "CCSD(T)": 715}, "°C_at_which_SiBr3CH3 → SiBr2CH2 + HBr_alone_would_split_1%_of_10_Pa_of_its_reactant_at_equilibrium": {"ωB97M-V": 795, "PBE0-D3(BJ)": "over 800", "r²SCAN-D4": 785, "ωB97M(2)": 800, "CCSD(T)": 775}}, "species": [{"species": "SiBr3CH3", "spin_in_ωB97M-V": "singlet", "in_PBE0-D3(BJ)": {"bond_lengths_Å": {"C–H": [1.09], "Si–C": [1.84], "Si–Br": [2.21]}, "dipole_moment_D": 1.82, "highest_filled_level_eV": -8.36, "orbital_gap_eV": 7.39, "zero_point_energy_kJ_per_mol": 107.8, "entropy_at_298_K_J_per_mol_K": 383, "atoms_Å": "C 0.000 0.000 0.000; H 0.771 -0.407 -0.656; H -0.981 -0.203 -0.431; H 0.137 1.079 0.089; Si 0.122 -0.783 1.666; Br -0.149 -2.967 1.509; Br -1.429 0.027 3.010; Br 2.101 -0.381 2.556"}}, {"species": "Br", "spin_in_ωB97M-V": "doublet"}, {"species": "SiBr2CH3", "spin_in_ωB97M-V": "doublet", "in_PBE0-D3(BJ)": {"bond_lengths_Å": {"C–H": [1.09], "Si–C": [1.87], "Si–Br": [2.22]}, "atoms_Å": "C 0.000 0.000 0.000; H 0.982 0.272 0.389; H -0.510 -0.642 0.719; H 0.125 -0.543 -0.940; Si -1.010 1.540 -0.304; Br -3.003 0.960 -1.103; Br 0.045 2.824 -1.783"}}, {"species": "SiBr3", "spin_in_ωB97M-V": "doublet", "in_PBE0-D3(BJ)": {"bond_lengths_Å": {"Si–Br": [2.21]}, "atoms_Å": "Br 0.000 0.000 0.000; Si -1.022 -0.839 -1.774; Br -1.176 -3.039 -1.588; Br -3.040 0.046 -1.972"}}, {"species": "CH3", "spin_in_ωB97M-V": "doublet", "in_PBE0-D3(BJ)": {"bond_lengths_Å": {"C–H": [1.08]}, "atoms_Å": "C 0.000 0.000 0.000; H 0.208 0.568 0.894; H -0.318 -1.029 0.076; H 0.110 0.460 -0.970"}}, {"species": "HBr", "spin_in_ωB97M-V": "singlet", "in_PBE0-D3(BJ)": {"bond_lengths_Å": {"Br–H": [1.42]}, "atoms_Å": "Br 0.000 0.000 0.000; H 1.057 0.935 -0.142"}}, {"species": "SiBr2CH2", "spin_in_ωB97M-V": "singlet", "in_PBE0-D3(BJ)": {"bond_lengths_Å": {"C–H": [1.08], "Si–C": [1.69], "Si–Br": [2.18]}, "atoms_Å": "C 0.000 0.000 0.000; H 1.026 -0.338 -0.050; H -0.577 0.024 -0.914; Si -0.683 0.478 1.465; Br 0.376 0.476 3.371; Br -2.735 1.177 1.691"}}], "relaxed_again_in_plane_waves": {"method": "From the same search, relaxed in rev-vdW-DF2 with the spin held, and with vibrations by finite differences. Its entropy is harmonic, at 1 bar, with softer modes raised to 50 cm⁻¹.", "species": [{"species": "SiBr3CH3", "in_rev-vdW-DF2": {"spin": "singlet", "entropy_at_298_K_J_per_mol_K": 388, "wavenumbers_cm⁻¹_(imaginary_as_negative)": "96 96 150 170 171 172 302 444 444 719 791 792 1240 1398 1398 2954 3042 3043"}}]}, "run_times": ["search over shapes, conformers and spins, with the learned potential OrbMol-v2, 6 runs (2 to 8 atoms): 10 to 29 s each on 4 vCPUs (AMD EPYC, Intel Xeon).", "rev-vdW-DF2 relaxations and vibrations in plane waves, in the DFT code (8 atoms): 619 s on 8 vCPUs (AMD EPYC).", "single points in four functionals in plane waves, in the DFT code, 9 runs (1 to 8 atoms): 67 to 257 s each on 8 vCPUs (AMD EPYC).", "PBE0-D3(BJ) relaxations and vibrations, in the DFT code, 7 runs (1 to 8 atoms): 6 to 458 s each on 4 vCPUs (AMD EPYC).", "single points in four functionals, with PBE0's charges and bond orders, in the DFT code, 8 runs (1 to 8 atoms): 5 to 115 s each on 4 vCPUs (AMD EPYC).", "survey of the ways to fall apart, with the learned potential OrbMol-v2 (8 atoms): 36 s on 4 vCPUs (Intel Xeon).", "CCSD(T) in a triple-zeta basis, and MP2 in a quadruple-zeta one, in the DFT code, 2 runs (8 atoms): 48 to 86 s each on 16 vCPUs (AMD EPYC).", "CCSD(T) in a triple-zeta basis, and MP2 in a quadruple-zeta one, in the DFT code, 3 runs (1 to 4 atoms): 4 s each on 4 vCPUs (AMD EPYC).", "CCSD(T) in a triple-zeta basis, and MP2 in a quadruple-zeta one, in the DFT code, 3 runs (4 to 7 atoms): 32 to 181 s each on 8 vCPUs (AMD EPYC).", "search for a saddle point, with the learned potential OrbMol-v2, 2 runs (8 atoms): 64 to 72 s each on 4 vCPUs (AMD EPYC).", "PBE0-D3(BJ) saddle search and vibrations, in the DFT code (8 atoms): 446 s on 4 vCPUs (AMD EPYC)."]}